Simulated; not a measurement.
{"formula": "MgBi", "space_group": "P2_12_12_1", "property": "electric field gradients and quadrupole couplings", "method": {"name": "r²SCAN+rVV10", "program": "dft", "known_error": "In our tests on 74 crystals, 83 quadrupole couplings of various elements lay typically 10% from the measured ones, and within 25% four times in five, though small ones can be far off."}, "notes": ["The gradients are for atoms at rest. Vzz is the tensor's principal value of largest size. A coupling is the size of eQVzz/h, for the isotope's tabulated quadrupole moment Q (Stone, IAEA, INDC(NDS)-0833, 2021, and for Bi arXiv:2503.19488). A site's number counts its element's sites in the structure's order. The gradients are calculated with harder PAW data than usual, which can change the gradients at elements other than Bi by about a tenth.", "Spin–orbit coupling is left out, which can move the gradients at and beside Bi. In our tests it moved some heavy elements' by next to nothing, and Bi's in Bi₂Se₃ by over half.", "The remaining notes are on the crystal's structure and ground state.", "Without spin–orbit coupling, the gap in r²SCAN+rVV10 of a compound of Pb, Bi or Po can be far wider than the real one, as it is in PbTe and Bi₂Te₃.", "With spin–orbit coupling a gap in r²SCAN+rVV10 is usually too narrow, so it needn't be nearer the real one than the gap without."], "caution": "Some of these results are doubtful; see the notes after them.", "values": {"sites": {"Mg1": {"Vzz_1e21_V_per_m2": 1.65, "asymmetry": 0.41, "isotope": "25Mg", "quadrupole_coupling_size_MHz": 7.92, "highest_NQR_line_MHz": 2.3}, "Mg2": {"Vzz_1e21_V_per_m2": -1.15, "asymmetry": 0.91, "isotope": "25Mg", "quadrupole_coupling_size_MHz": 5.52, "highest_NQR_line_MHz": 1.48}, "Bi1": {"Vzz_1e21_V_per_m2": 65.3, "asymmetry": 0.2, "Vzz_axis": "towards a neighbouring Bi", "isotope": "209Bi", "quadrupole_coupling_size_MHz": 666, "highest_NQR_line_MHz": 111}, "Bi2": {"Vzz_1e21_V_per_m2": 99.4, "asymmetry": 0.16, "Vzz_axis": "towards a neighbouring Bi", "isotope": "209Bi", "quadrupole_coupling_size_MHz": 1015, "highest_NQR_line_MHz": 169}}}, "structure": {"cell": {"a": 5.027, "b": 8.038, "c": 11.766}, "sites": [["Mg", "4a", 0.0637, 0.1554, 0.0632], ["Mg", "4a", 0.1483, 0.2812, 0.3336], ["Bi", "4a", 0.08, 0.5146, 0.0105], ["Bi", "4a", 0.1726, 0.0391, 0.7413]], "relaxed_in": "r²SCAN+rVV10", "starting_structure": "a calculated one from the Alexandria database"}, "ground_state": {"method": "r²SCAN+rVV10", "program": "dft", "energy_above_hull_meV_per_atom": 71, "magnetic_order": "none"}, "notes_on_the_results": {"notes": ["By Löwdin's projections, Bi1's p orbital along the axis of Vzz holds 1.14 electrons, and the two across it 1.58 each on average; Bi2's p orbital along the axis of Vzz holds 0.99 electrons, and the two across it 1.57 each on average. These counts move charge from anions to cations, so they compare only between sites with like neighbours, and to about 0.03 electron. In our tests such counts followed large changes of a gradient, but not always those of about 10%.", "Where the asymmetry is near 1, Vzz's sign and axis say little.", "The remaining notes are on the crystal's structure and ground state.", "Learned potentials relaxed some other structures of this formula and put them higher, and DFT didn't calculate them, so one may still be lower."]}, "run_times": {"this_property": ["r²SCAN+rVV10 single point with electric field gradients (16 atoms, 96 k-points, 800 eV cutoff): 70 s on 16 vCPUs (Intel Xeon).", "r²SCAN+rVV10 single point (16 atoms, 96 k-points): 40 s on 16 vCPUs (Intel Xeon).", "Together these used 29 vCPU-minutes."]}}